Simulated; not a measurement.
{"formula": "CePrH2Cl4", "space_group": "P-6m2", "property": "magnetic ground state among collinear orders", "method": {"name": "r²SCAN+rVV10", "program": "our DFT code", "known_error": "On compounds of Ce, Yb and the actinides in our tests, it told rightly whether a magnet has a net moment or is an antiferromagnet in 29 of 41, and gave moments to 30 of 43 that have no magnetic order. Its competing phases and elements may have used any of our builds. Put on one zero, their energies agreed within 0.13 meV per atom in nine of ten, but about one magnetic run in fifty ended in another state."}, "notes": ["The moments are spins alone, and a site's is that within a sphere whose radius is about 0.4 of its atom's shortest bond.", "Pr is calculated as trivalent, with its 4f electrons held in the core, so their moment and levels are left out. Its PAW file is pslibrary's, regenerated with an added f projector that was set by agreement with VASP.", "r²SCAN leaves the 4f electron of trivalent Ce at the Fermi level, which can make an insulator a metal. A partly filled 4f shell has several states in r²SCAN, and a calculation can end in one that is up to 0.1 eV per atom above the lowest.", "The moment on Ce is the spin alone, without the orbital moment, which opposes the spin and is usually larger."], "caution": "Some of these results are doubtful; see the notes after them.", "structure": {"cell": {"a": 3.961, "c": 12.887}, "sites": [["Ce", "1a", 0, 0, 0], ["Pr", "1b", 0, 0, 0.5], ["H", "1c", "1/3", "2/3", 0], ["H", "1f", "2/3", "1/3", 0.5], ["Cl", "2h", "1/3", "2/3", 0.3614], ["Cl", "2i", "2/3", "1/3", 0.1377]], "relaxed_in": "r²SCAN+rVV10", "starting_structure": "a calculated one from the Open Quantum Materials Database"}, "values": {"magnetic_order_without_the_4f_moments_of_Pr": "antiferromagnetic", "kind_of_order_is_decided_in_this_method": false, "net_moment_without_the_4f_moments_of_Pr_μB_per_formula_unit": 0.0, "site_moments_without_the_4f_moments_of_Pr_μB": {"Ce": [0.92, -0.92]}, "list_of_orders": [{"order": "the ground state's order (spins opposed in 2/3 of the Ce–Ce pairs at 3.95 Å, 1/3 at 6.84 Å and all at 12.91 Å)", "energy_meV_per_magnetic_atom": -134}, {"order": "spins opposed in 2/3 of the Ce–Ce pairs at 3.95 Å, 2/3 at 6.84 Å and all at 12.91 Å", "energy_meV_per_magnetic_atom": -0.8}, {"order": "spins opposed in 2/3 of the Ce–Ce pairs at 3.95 Å, 2/3 at 6.84 Å and none at 12.91 Å", "energy_meV_per_magnetic_atom": -0.8}, {"order": "parallel spins", "energy_meV_per_magnetic_atom": 0}]}, "ground_state": {"method": "r²SCAN+rVV10", "program": "our DFT code", "energy_above_hull_meV_per_atom": 0}, "notes_on_the_results": {"notes": ["By their coarse meshes of k-points, the list's energies can be several meV off.", "The magnetic order is undecided, since the states that were compared may fill their orbitals differently. The values are for the one that ends lowest. Spins are opposed in 2/3 of the Ce–Ce pairs at 3.96 Å.", "This is the lowest state found from six collinear starts. The list's distances and energies, per Ce, are from rougher runs with fewer k-points, on the structure relaxed from parallel spins. With the two compared states relaxed and with the full k-points, this state lies 136 meV per Ce below parallel spins. The list leaves out further states, from 0.0 up.", "In our runs on such 4f spins, the parallel order and the best opposed one mostly lie within a few meV, so a difference this large probably comes from another filling of the 4f orbitals. So the order is in doubt.", "Beside the open 4f shell of trivalent Ce, the gap in r²SCAN+rVV10 usually opens at the 4f levels, and one of this size was typically a third of HSE06's in our tests."]}}